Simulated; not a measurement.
{"property": "core-level binding energies and their shifts (XPS)", "surface": "bare W(110)", "species": "SiH2Cl2 (dichlorosilane), after a reaction on the surface. It is split into SiH2 (bonded to the surface's W) and 2 × Cl (bonded to the surface's W). Within the adsorbate 2 Si–Cl bonds opened.", "structure_from": "r²SCAN+rVV10 in our DFT code relaxed it, after a search with a learned potential. That search was for the whole adsorbate and met this product on the way, so other products may lie lower, and the barrier to it wasn't calculated. In that functional it lies at -4.76 eV from the clean slab and the free adsorbate.", "series": ["Core levels of the products of the adsorption of the chlorosilanes on bare W(110), changing the number of Cl", "Core levels of the products of the adsorption of the disubstituted silanes, SiH2X2, on bare W(110), changing the group X", "Core levels of the products of the adsorption of SiH2Cl2 on the close-packed faces of bare metals, changing the metal", "Core levels of the products of the adsorption of SiH2Cl2 on the metals, nitrides and oxides that meet in selective deposition, changing the surface"], "slab": "The slab was cut from the bulk crystal, with 4 atomic layers. The lowest 2 are held at the bulk's places. Here its cell has 64 W, Si, 2 H and 2 Cl in all, on 1.13 nm², which makes 0.88 of the added species per nm².", "definition": "A binding energy is the energy that takes one electron out of that atom's core shell, with the other electrons relaxed and the nuclei held, as in the main line of an X-ray photoelectron spectrum (XPS). It counts from the Fermi level. For a shift from a gas, the clean face's work function is added. A shift is this line less the other, so that a positive one is a higher binding energy. Its initial-state part is the change in the depth of the shell's Kohn–Sham level without a hole, and its final-state part is the rest, which is negative where the hole is better screened. Satellites, multiplets and vibrations are left out.", "method": "Plane-wave PAW DFT in VASP 6.6.1, in r²SCAN, RPBE and PBEsol, all on that one structure, with a cutoff of 450 eV, real-space projectors, Gaussian smearing of 0.15 eV, a Γ-centred 3×3 mesh, and the Coulomb kernel cut off across the vacuum. The PAW files are W_sv_GW, Si_GW, H and Cl_GW. Each energy is the difference of two self-consistent total energies, with and without the hole (ΔSCF). The hole is spherical and has no spin, and the rest of the core is frozen. The runs have no spin. The electron goes to the Fermi level. Our own classical correction, for a charge and its mirror image with the calculated dipole, takes out the repulsion of the hole's periodic images. Charges are Bader's, from critic2, and count the hole's own. They're only a rough guide to a shift, since a hole makes its atom's basin swell, and the border between two atoms of one element moves easily. So a species' gain of Bader electrons overstates what the hole draws from the slab, most of all where its atom is bonded to the surface. A bond here is a distance within about 0.4 Å of the sum of two covalent radii. For H that is 0.3 Å, but one of the species' that bridges to the surface stays bonded until it's about a fifth further off than in the free molecule.", "scale": "The calculation gives only differences, so each functional is made to match one measured line of each element, which no shift depends on: Si 2p3/2 at 107.1 eV in SiH4 gas (our estimate from the 107.3 eV that Ozaki et al., 2016 give for Si 2p, which we take for the doublet's centre); Cl 2p3/2 at 207.39 eV in HCl gas (as given by Beach, 1985); W 4f7/2 at 31.4 eV from the Fermi level in tungsten (as given by the X-Ray Data Booklet).", "known_errors": "Our lab check was on faces of metals, clean and with atoms or small molecules. r²SCAN missed 19 measured shifts of the substrate's own top atoms by 0.07 eV on average, or 20% of their mean size (RPBE by 0.06 eV and PBEsol by 0.06 eV), and by 0.1 at most, and had the right sign in 15 of the 15 of 0.2 eV or more. It missed 34 binding energies by 0.20 eV on average, or 0.05% (RPBE by 0.26 eV and PBEsol by 0.27 eV), and by 0.7 at most. In a change of those from one species or surface to another it missed by 0.29 eV, or 23% of the changes' mean size. That met our own marks. It had no case like this one, with such a species on this sort of substrate, so these values' errors may be larger. On the molecules by which we chose the PAW files, r²SCAN's shifts differed on average from those of all-electron PySCF, whose whole core relaxes, by 0.18 eV for Si (7%; 6 molecules; 0.11 eV in the final-state part alone), 0.09 eV for Cl (3%; 7 molecules; 0.03 eV in the final-state part alone) and 0.07 eV for W (1%; 4 molecules; 0.03 eV in the final-state part alone). In tests on Al, Cu or Ru, a line moved by 0.02 eV on average and 0.07 at most with the holes twice as far apart, at the same coverage (6 holes, in PBEsol); by 0.01 eV on average and 0.02 at most with a finer k-mesh (6 holes, in PBEsol); by 0.04 eV on average and 0.14 at most with a cutoff of 600 eV and exact projectors (6 holes, in r²SCAN). At the top of a tall species the holes' distance moved one by 0.11 eV. No thicker slab of a metal was tested. No shift of a surface species from a free molecule was checked against measurements, and such a one also has the error of the face's vacuum level. The lines are for this coverage, and include the field of the species in the other cells. In three PBEsol tests outside metals, a quarter of the coverage moved a line by 0.14 to 0.37 eV, or 14 to 27% of the species' change to the vacuum level. A line also depends on its structure: bonds 0.02 Å shorter moved one molecule's Hf 4f by 0.22 eV.", "substrate": {"about": "Its own lines are of a hole in a supercell of 64 atoms of the bulk crystal, at the slab's calculated lattice. The scales' crystals have lattices of their own, so even a pure metal's line can differ a little from the one that sets its scale.", "binding_energy_eV": {"W 4f7/2": {"r²SCAN": 31.39, "RPBE": 31.39, "PBEsol": 31.39}}, "clean_face's_work_function_eV": {"r²SCAN": 4.92, "RPBE": 4.68, "PBEsol": 4.92}, "work_function_with_the_species_in_r²SCAN_eV": 4.49}, "lines": [{"line": "Si 2p3/2", "atom": "Si1", "which_is": "Si in SiH2, bonded to 2 H, and to 4 W of the surface", "atoms_like_it_with_itself": 1, "bond_lengths_ang": {"H": [1.49, 1.73], "surface W": [2.46, 2.48, 2.67, 3.05]}, "height_over_the_clean_face's_outermost_heavy_atom_ang": 1.9, "binding_energy_eV": {"r²SCAN": 99.34, "RPBE": 99.42, "PBEsol": 99.51}, "shifts": [{"from": "free SiH2Cl2's Si bonded to 2 H and 2 Cl", "eV": {"r²SCAN": -4.59, "RPBE": -4.59, "PBEsol": -4.31}, "initial-state_part_in_r²SCAN_eV": -0.98, "final-state_part_in_r²SCAN_eV": -3.61}], "in_r²SCAN": {"bader_charge_without_and_with_the_hole_e": [0.76, -0.1], "species'_gain_of_bader_electrons_with_the_hole": 1.27, "correction_for_the_hole's_images_already_included_eV": 0.0}}, {"line": "Cl 2p3/2", "atom": "Cl2", "which_is": "Cl, bonded to 3 W of the surface", "atoms_like_it_with_itself": 2, "bond_lengths_ang": {"surface W": [2.48, 2.52, 2.59]}, "height_over_the_clean_face's_outermost_heavy_atom_ang": 1.9, "binding_energy_eV": {"r²SCAN": 199.65, "RPBE": 199.7, "PBEsol": 199.74}, "shifts": [{"from": "free SiH2Cl2's Cl bonded to Si", "eV": {"r²SCAN": -1.89, "RPBE": -2.0, "PBEsol": -1.8}, "initial-state_part_in_r²SCAN_eV": 1.59, "final-state_part_in_r²SCAN_eV": -3.48}], "in_r²SCAN": {"bader_charge_without_and_with_the_hole_e": [-0.63, -0.13], "species'_gain_of_bader_electrons_with_the_hole": 0.56, "range_of_the_like_atoms'_initial-state_shifts_from_this_one_eV": [0.0, 0.06], "correction_for_the_hole's_images_already_included_eV": 0.0}}, {"line": "W 4f7/2", "atom": "W3", "which_is": "surface W bonded to 10 W, and to Si and Cl of the species", "atoms_like_it_with_itself": 2, "bond_lengths_ang": {"W": "2.71 to 3.27", "species Si": [2.48], "species Cl": [2.59]}, "height_over_the_clean_face's_outermost_heavy_atom_ang": 0.1, "binding_energy_eV": {"r²SCAN": 31.3, "RPBE": 31.3, "PBEsol": 31.3}, "shifts": [{"from": "the substrate's own line", "eV": {"r²SCAN": -0.09, "RPBE": -0.09, "PBEsol": -0.09}, "initial-state_part_in_r²SCAN_eV": 0.02, "final-state_part_in_r²SCAN_eV": -0.11}], "in_r²SCAN": {"bader_charge_without_and_with_the_hole_e": [0.13, -0.47], "range_of_the_like_atoms'_initial-state_shifts_from_this_one_eV": [0.0, 0.11], "correction_for_the_hole's_images_already_included_eV": 0.0}}, {"line": "W 4f7/2", "atom": "W4", "which_is": "surface W bonded to H and 10 W, and to Si of the species", "atoms_like_it_with_itself": 1, "bond_lengths_ang": {"H": [1.83], "W": "2.70 to 3.27", "species Si": [2.46]}, "height_over_the_clean_face's_outermost_heavy_atom_ang": 0.0, "binding_energy_eV": {"r²SCAN": 31.1, "RPBE": 31.11, "PBEsol": 31.11}, "shifts": [{"from": "the substrate's own line", "eV": {"r²SCAN": -0.29, "RPBE": -0.28, "PBEsol": -0.28}, "initial-state_part_in_r²SCAN_eV": -0.24, "final-state_part_in_r²SCAN_eV": -0.05}], "in_r²SCAN": {"bader_charge_without_and_with_the_hole_e": [0.12, -0.53], "correction_for_the_hole's_images_already_included_eV": 0.0}}, {"line": "W 4f7/2", "atom": "W5", "which_is": "surface W bonded to 10 W, and to Cl of the species", "atoms_like_it_with_itself": 4, "bond_lengths_ang": {"W": "2.65 to 3.14", "species Cl": [2.52]}, "height_over_the_clean_face's_outermost_heavy_atom_ang": 0.0, "binding_energy_eV": {"r²SCAN": 31.28, "RPBE": 31.27, "PBEsol": 31.28}, "shifts": [{"from": "the substrate's own line", "eV": {"r²SCAN": -0.11, "RPBE": -0.12, "PBEsol": -0.11}, "initial-state_part_in_r²SCAN_eV": 0.05, "final-state_part_in_r²SCAN_eV": -0.16}], "in_r²SCAN": {"bader_charge_without_and_with_the_hole_e": [0.13, -0.43], "range_of_the_like_atoms'_initial-state_shifts_from_this_one_eV": [-0.09, 0.03], "correction_for_the_hole's_images_already_included_eV": 0.0}}, {"line": "W 4f7/2", "atom": "W6", "which_is": "surface W bonded to 10 W, and to Si of the species", "atoms_like_it_with_itself": 1, "bond_lengths_ang": {"W": "2.72 to 3.21", "species Si": [2.67]}, "height_over_the_clean_face's_outermost_heavy_atom_ang": 0.1, "binding_energy_eV": {"r²SCAN": 31.18, "RPBE": 31.18, "PBEsol": 31.19}, "shifts": [{"from": "the substrate's own line", "eV": {"r²SCAN": -0.21, "RPBE": -0.21, "PBEsol": -0.2}, "initial-state_part_in_r²SCAN_eV": -0.05, "final-state_part_in_r²SCAN_eV": -0.16}], "in_r²SCAN": {"bader_charge_without_and_with_the_hole_e": [0.09, -0.53], "correction_for_the_hole's_images_already_included_eV": 0.0}}], "agreement_of_the_functionals": {"shifts_whose_sign_they_agree_on": 5, "shifts_whose_sign_they_disagree_on": 0, "other_shifts_within_0.1_eV_of_zero_in_one_or_more": 1, "their_mean_span": "0.08 eV, or 7% of the shifts' mean size"}, "clean_face's_top_atoms'_binding_energies_in_r²SCAN_eV": ["W bonded to 10 W, 0.0 Å deep: 31.16", "W bonded to 14 W, 2.2 Å deep: 31.40"], "structure": {"about": "In Å, with z along the outward normal. The atoms with lines are numbered, and the rest of the species and the slab's nearest atoms follow.", "cell_ang": [[10.951, 0.0, 0.0], [-3.65, 10.325, 0.0], [0.0, 0.0, 20.0]], "atoms": ["Si1 0.00 0.00 0.00", "Cl2 2.76 2.14 0.04", "W3 1.19 1.22 -1.81", "W4 -0.69 -1.46 -1.85", "W5 2.97 3.78 -1.86", "W6 -1.55 1.20 -1.81", "H 0.18 0.01 1.48", "H -0.50 -1.65 -0.04", "Cl 3.38 -2.32 0.05", "W 3.99 1.16 -1.87", "W 2.03 -1.35 -1.84", "W 2.97 -3.98 -1.84", "W 4.82 -1.38 -1.84", "W 2.12 6.29 -1.89", "W 2.09 2.48 -4.05", "W -1.58 -2.71 -4.08", "W 3.90 5.07 -4.06", "W -0.65 2.47 -4.04", "W -2.47 3.76 -1.88", "W 0.25 -4.01 -1.90", "W -4.29 1.18 -1.89", "W -2.48 -0.12 -4.04", "W -3.43 -1.40 -1.90", "W 0.25 -0.10 -4.06", "W 0.20 3.82 -1.89", "W 5.75 3.75 -1.90", "W 1.16 -2.69 -4.03", "W 1.16 5.06 -4.04", "W -2.49 -4.00 -1.91", "W 4.82 2.48 -4.04", "W 2.99 -0.11 -4.02", "W -3.38 2.46 -4.05"]}, "run_times": ["the ground state of a slab in VASP, in PBEsol and then RPBE and then r²SCAN (69 atoms): 4,313 s on 16 vCPUs (Intel Xeon).", "a core hole of a slab in VASP, in PBEsol and then RPBE and then r²SCAN, 6 runs (69 atoms): 6,211 to 9,060 s each on 16 vCPUs (AMD EPYC, Intel Xeon)."]}